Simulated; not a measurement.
{"formula": "Ti6CrIr5", "space_group": "Cmmm", "property": "electric field gradients and quadrupole couplings", "method": {"name": "r²SCAN", "program": "dft", "known_error": "These runs use's own PAW data, which differ from the ground state's."}, "notes": ["The gradients are for atoms at rest. Vzz is the tensor's principal value of largest size. A coupling is the size of eQVzz/h, for the isotope's tabulated quadrupole moment Q (Stone, IAEA, INDC(NDS)-0833, 2021). A site's number counts its element's sites in the structure's order.", "Spin–orbit coupling is left out, which can move the gradients at and beside Ir. In our tests it moved some heavy elements' by next to nothing, and Bi's in Bi₂Se₃ by over half.", "The remaining notes are on the crystal's structure and ground state.", "r²SCAN puts the magnetic metals Cr, Fe and Co too low in energy beside many of their compounds, so one that has been made can seem unstable, most of all where that element is among its competing phases."], "caution": "Some of these results are doubtful; see the notes after them.", "values": {"sites": {"Ti1": {"Vzz_1e21_V_per_m2": 0.2, "asymmetry": 0.85, "isotope": "49Ti", "quadrupole_coupling_size_MHz": 1.2, "highest_NQR_line_MHz": 0.238}, "Ti2": {"Vzz_1e21_V_per_m2": -0.45, "asymmetry": 0.26, "isotope": "49Ti", "quadrupole_coupling_size_MHz": 2.67, "highest_NQR_line_MHz": 0.568}, "Cr": {"Vzz_1e21_V_per_m2": 2.85, "asymmetry": 0.1, "isotope": "53Cr", "quadrupole_coupling_size_MHz": 10.3, "highest_NQR_line_MHz": 5.18}, "Ir1": {"Vzz_1e21_V_per_m2": -6.94, "asymmetry": 0.05, "Vzz_axis": "along c", "isotope": "191Ir", "quadrupole_coupling_size_MHz": 137, "highest_NQR_line_MHz": 68.5}, "Ir2": {"Vzz_1e21_V_per_m2": 14.9, "asymmetry": 0.06, "Vzz_axis": "along c", "isotope": "191Ir", "quadrupole_coupling_size_MHz": 295, "highest_NQR_line_MHz": 147}, "Ir3": {"Vzz_1e21_V_per_m2": 3.23, "asymmetry": 0.11, "Vzz_axis": "along c", "isotope": "191Ir", "quadrupole_coupling_size_MHz": 63.8, "highest_NQR_line_MHz": 32.0}}}, "structure": {"cell": {"a": 4.258, "b": 12.785, "c": 6.443}, "sites": [["Ti", "4k", 0, 0, 0.2393], ["Ti", "8n", 0, 0.3358, 0.2446], ["Cr", "2b", 0.5, 0, 0], ["Ir", "2c", 0.5, 0, 0.5], ["Ir", "4i", 0, 0.1672, 0], ["Ir", "4j", 0, 0.1672, 0.5]], "relaxed_in": "r²SCAN", "starting_structure": "a calculated one from the Alexandria database"}, "ground_state": {"method": "r²SCAN", "program": "dft", "energy_above_hull_meV_per_atom": 18, "magnetic_order": "none"}, "notes_on_the_results": {"notes": ["At Ir3, a coarser mesh of k-points changes the gradient by 7%.", "By Löwdin's projections in the DFT code, Ir1's d orbitals hold 7.96 electrons, and dxy + dx²−y² − (dxz + dyz)/2 − dz² is +0.02, with z along the axis of Vzz; Ir2's d orbitals hold 7.97 electrons, and dxy + dx²−y² − (dxz + dyz)/2 − dz² is −0.10, with z along the axis of Vzz; Ir3's d orbitals hold 8.03 electrons, and dxy + dx²−y² − (dxz + dyz)/2 − dz² is −0.09, with z along the axis of Vzz. These counts move charge from anions to cations, so they compare only between sites with like neighbours, and to about 0.03 electron. A positive imbalance makes Vzz more positive, but uneven p orbitals, which aren't counted, often outweigh it.", "The gradient at Ir1, Ir2 and Ir3 is less sure than the known error says.", "At Ti1, Ti2 and Cr, a coarser mesh of k-points may change the gradient by up to a quarter, or by 0.04 × 10²¹ V/m² where it is small.", "Where the asymmetry is near 1, Vzz's sign and axis say little."]}, "run_times": {"this_property": ["r²SCAN single point with electric field gradients (12 atoms, 1,050 k-points): 74 s on 4 vCPUs (Intel Xeon).", "r²SCAN single point with electric field gradients on a coarser k-mesh as a check (12 atoms, 480 k-points): 43 s on 4 vCPUs (Intel Xeon).", "r²SCAN single point (12 atoms, 480 k-points): 55 s on 4 vCPUs (AMD EPYC).", "Together these used 11 vCPU-minutes."]}}